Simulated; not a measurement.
{"formula": "CaGe2O5", "space_group": "C2/c", "property": "point defect", "of": {"defect": "Cl on O's site", "site": ["O", "8f", 0.1934, 0.44, 0.9267]}, "method": {"name": "r²SCAN supercell at one k-point, searched from several starting structures in PBEsol, relaxed in VASP, given its energies by single points in our DFT code, corrected for its size, and set against HSE06's band edges", "program": "VASP 6.6.1 for the supercells' structures, with our DFT code for their energies, our DFT code for the band edges and the permittivity, and pydefect 0.10.1 for the correction", "known_error": "Twenty donors' levels were 0.15 eV from measured ones on average, but the seven deeper than 0.1 eV were 0.4 off and the worst 1.4; formation energies were 0.5 eV off for Schottky and Frenkel pairs, nearly all in halides, and a like calculation of neutral oxygen vacancies was 0.8 eV off. All those tests but the oxygen vacancies' had VASP's energies for the supercells, and not our DFT code's. The cells weren't relaxed again in our DFT code, which would usually change the energies only slightly."}, "notes": ["The remaining notes are on the crystal's structure and ground state.", "A measured crystal that otherwise matches it is reported with a distortion to a lower symmetry, which the calculated one lacks.", "The gap in r²SCAN is typically 20 to 30% too narrow, by our tests."], "caution": "Some of these results are doubtful; see the notes after them.", "structure": {"cell": {"a": 6.558, "b": 8.786, "c": 6.887, "beta": 113.21}, "sites": [["Ca", "4e", 0, 0.3291, 0.25], ["Ge", "4a", 0, 0, 0], ["Ge", "4e", 0, 0.685, 0.25], ["O", "4e", 0, 0.0689, 0.25], ["O", "8f", 0.1055, 0.202, 0.6017], ["O", "8f", 0.1934, 0.44, 0.9267]], "relaxed_in": "r²SCAN", "starting_structure": "a calculated one from the Materials Project"}, "values": {"host_band_gap_eV": 4.63, "stable_charges": [1, -1], "further_charges_may_be_stable": true, "transition_levels": [{"charges": "+1/-1", "above_valence_band_eV": 4.02, "below_conduction_band_eV": 0.61}], "formation_energy_with_fermi_level_at_valence_band_top_eV": {"+1": -1.13, "-1": 6.91}, "formation_energy_with_fermi_level_in_mid_gap_eV": 1.19, "growth_for_these_energies": {"favours_the_defect": "most", "chemical_potentials_from_elements_at_0_K_eV": {"Cl": -1.8, "O": -2.73}, "in_equilibrium_with": ["elemental Ge", "solid CaCl₂ from the Materials Project", "solid GeO₂ from the Materials Project"]}}, "ground_state": {"method": "r²SCAN", "program": "our DFT code", "energy_above_hull_meV_per_atom": 0, "magnetic_order": "none"}, "notes_on_the_results": {"notes": ["Charges from +1 to −1 were calculated, in a supercell of 80 atoms whose images lie 9.8 Å apart. There, at one mean-value k-point, away from Γ, VASP relaxed 13 defect structures with PBEsol, and then, with r²SCAN, the best at each charge that the defect held. A relaxation stops, often at its first step in the second functional, once it is predicted to gain under 4 meV more in the first or 8 meV in the second, and that gain is counted. One that runs out of steps may have up to 50 meV left. The size correction (after Kumagai and Oba) uses a static permittivity of 10.7 to 12.2 by axis. Of three sites it is on the one that is lowest at a charge of +1, by 1.12 and 1.13 eV in PBEsol. Its other charges were started only there, and on another site its levels may differ.", "Aligned by the mean electrostatic potential, HSE06's valence-band top lies 0.84 eV below r²SCAN's, and its conduction-band bottom 0.33 eV above r²SCAN's, whose gap is 3.46 eV with the supercell's settings. Unless it is said below, a deep level stays put while those edges move, so its depth changes by that edge's shift.", "The formation energies and levels are from single points in our DFT code with r²SCAN, at the same k-point, on the structures that VASP relaxed: the perfect cell's and the defect's at charges of +1, 0 and −1, and also as the trapped electron distorts it. The elements' energies are our DFT code's too, as the chemical potentials are. The structures, the spins, the orbitals that decide which states count and the relaxation that follows a capture are VASP's. So are r²SCAN's own gap and band edges above.", "The level (+1/−1) takes more than one electron at once, but there the charge 0 lies 0.10 eV higher with its electron self-trapped (and its self-interaction taken out), so near that a negative U isn't shown.", "At a charge of +1, it has 2 Ge at 2.40 to 2.48 Å, 2 Ca at 2.66 to 2.84 Å and 3 O at 2.74 to 2.90 Å, where O had 2 Ge at 1.75 to 1.94 Å, 1 Ca at 2.45 Å and 3 O at 2.60 to 2.82 Å, and lies 0.3 Å off the site, and one Ge atom has moved 0.7 Å away from the defect's site. At a charge of −1, it has 3 Ge at 2.41 to 3.07 Å, 3 Ca at 2.69 to 3.38 Å and 4 O at 2.76 to 2.87 Å, where O had 3 Ge at 1.75 to 3.24 Å, 1 Ca at 2.45 Å and 4 O at 2.60 to 2.82 Å, and lies 0.3 Å off the site, and one Ge atom has moved 1.1 Å away from the defect's site.", "The following capture's numbers are only for information, and aren't settled, since one of its two states is never stable. At a charge of 0 the defect can capture a hole from the valence-band top, which frees 4.12 eV. The atoms then move, by 4.2 amu^½ Å in mass-weighted distance, and give 2.20 eV to phonons, so the emission peaks at 1.92 eV. Of that relaxation, 0.39 eV is the correction for the cell's size, mostly for the ions' polarisation beyond it. The motion and its forces are only those within the cell. By the forces that set off that motion, the phonons' mean energy is 52 meV, and so the Huang–Rhys factor is 42. That makes the band 0.80 eV wide at half its height in the cold, and 0.91 eV at 300 K. The two states' parabolas cross 0.42 eV up, which is the classical barrier to capture without light. Any error in HSE06's gap passes into these energies. This capture is at the level (+1/0), 4.12 eV above the valence-band top and 0.51 eV below the conduction-band bottom. That isn't among the levels above, since the state at a charge of 0 misses being stable by 0.10 eV where it comes nearest. In that state the electron traps itself. 36% of its orbital is on one Ge, with 49% in all on four O nearby. The Ge's 4 bonds to O, of 1.75 to 2.01 Å, lengthen by between 0.04 and 0.57 Å, and its bond to Cl, of 2.40 Å, lengthens by 0.13 Å. The Ge moves 0.21 Å relative to those neighbours. A bond breaks between one Ge and one O, which part from 2.01 to 2.58 Å.", "With the Fermi level at the valence-band top, the formation energy is 2.99 eV at a charge of 0. By these runs that charge is never stable.", "Cl₂ and O₂ are taken as no richer than at 1000 K and 1 bar, and all else is at 0 K. With the Fermi level less than 1.13 eV above the valence-band top its energy is below zero, so it would form until it had pushed the Fermi level back.", "Only the nearest neighbours are listed, so longer bonds may be left out. HSE06 often makes so wide a gap too narrow, by a few tenths of an eV or, in the widest, by over 2 eV, so levels may lie further from one edge or both than is given, and one just inside the true gap may be missed. The edges' error also passes into the formation energies of charged states, and of those with a shallow or localised carrier.", "Another form of this crystal is 2 meV per atom lower, so this one may be unstable to a distortion that this supercell can't hold."]}, "run_times": {"this_property": ["Our DFT code, r²SCAN single point (16 atoms, 48 k-points): 11 s on 4 vCPUs (Intel Xeon).", "Our DFT code, HSE06 single point with band energies (16 atoms, 30 k-points, bands at 1 k-point): 35 s on 16 vCPUs (Intel Xeon).", "Our DFT code, r²SCAN single point with band energies (16 atoms, 135 k-points, bands at 4 k-points): 22 s on 4 vCPUs (Intel Xeon).", "Our DFT code, r²SCAN DFPT Γ-point phonons, permittivity and Born charges with their ground state (16 atoms, 48 k-points, further k-points of its own for the field's response): 35 s on 16 vCPUs (AMD EPYC).", "pydefect, finite-size charge corrections, 17 runs: 2 to 3 s each on 4 vCPUs (AMD EPYC), summing to 39 s.", "Our DFT code, r²SCAN single point, 5 runs (80 atoms, 1 k-point): from 34 s to 99 s (spin-polarised) on 4 vCPUs (Intel Xeon), summing to 4.8 min.", "Our DFT code, r²SCAN single point with band energies (16 atoms, 135 k-points, bands at 15 k-points): 13 s on 4 vCPUs (Intel Xeon).", "Its runs, timed or not, include those on the perfect crystal, and any on an element, but not those behind its hull of competing phases."]}}